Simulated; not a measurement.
{"formula": "Zr5RhSb3", "space_group": "P6_3/mcm", "property": "Mössbauer parameters", "of": {"nucleus": "121Sb"}, "method": {"name": "r²SCAN", "program": "dft", "known_error": "In our tests its isomer shifts missed 16 measured ones by 0.5 mm/s on average, and its quadrupole couplings missed 83 measured ones of various elements, three of them Sb's, by 10% in the median."}, "notes": ["The parameters are for atoms at rest. Velocities are for the γ ray of 37.13 keV. The coupling is eQVzz, for the ground level's tabulated quadrupole moment Q of −543 mb (Stone, IAEA, INDC(NDS)-0833, 2021).", "The isomer shift is against InSb, from the density at the nucleus by a straight line that is fitted to the measured shifts of 16 sites. In our tests that line put InSb itself at +0.47 mm/s, and not at zero. How well it ranks similar crystals hasn't been tested.", "Spin–orbit coupling is left out, which can move the gradients at and beside Sb. In our tests it moved some heavy elements' by next to nothing, and Bi's in Bi₂Se₃ by over half."], "values": {"sites": {"Sb": {"isomer_shift_mm_per_s": 1.81, "quadrupole_coupling_mm_per_s": -2.4, "Vzz_1e21_V_per_m2": 5.47, "asymmetry": 0.13, "Vzz_axis": "along c"}}}, "structure": {"cell": {"a": 8.686, "c": 5.833}, "sites": [["Zr", "4d", "1/3", "2/3", 0], ["Zr", "6g", 0.2611, 0, 0.25], ["Rh", "2b", 0, 0, 0], ["Sb", "6g", 0.6107, 0, 0.25]], "relaxed_in": "r²SCAN", "starting_structure": "a guess, made by putting other elements into another crystal's structure, and relaxing or resizing it with learned potentials"}, "ground_state": {"method": "r²SCAN", "program": "dft", "energy_above_hull_meV_per_atom": 47, "magnetic_order": "none"}, "notes_on_the_results": {"notes": ["By Löwdin's projections, Sb's valence shell holds 1.50 s and 3.71 p electrons, of which the p orbital along the axis of Vzz holds 1.21 electrons, and the two across it 1.25 each on average. These counts move charge from anions to cations, so they compare only between sites with like neighbours, and to about 0.03 electron. In our tests an imbalance of under 0.2 electron followed the gradient poorly. In a few test crystals an s electron was worth about −19 mm/s of shift, and a p electron +1."]}, "run_times": {"this_property": ["r²SCAN single point with electric field gradients, 2 runs (18 atoms): 18 s (324 k-points) and 38 s (704 k-points) on 16 vCPUs (Intel Xeon).", "r²SCAN single point (18 atoms, 324 k-points): 33 s on 16 vCPUs (Intel Xeon).", "Together these used 24 vCPU-minutes."]}}